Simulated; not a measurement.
{"formula": "Zr6RuTe2", "space_group": "P-62m", "property": "surface energy and work function", "of": {"face": "(1 0 -1 0)", "termination": "Zr, with Te at 0.50 Å beneath it as cut"}, "method": {"name": "r²SCAN on a slab", "program": "dft", "known_error": "In our r²SCAN tests, work functions were 0.2 eV too low on average and up to 0.7 (37 faces of 16 crystals), and five elements' mean surface energies within 21% of measurement; compounds' are untested."}, "notes": ["The surface stress is rough: in our test on one face of a metal, it went from 0.8 to 1.9 N/m with the mesh and the thickness.", "The cut breaks 21.0 Zr–Te (3.00 to 3.03 Å) and 14.0 Zr–Zr (3.28 Å) bonds per nm², for the two new faces together.", "The slab is bare and stoichiometric. A learned potential (PET-OMat) chose its cut and starting positions, from which r²SCAN relaxed it. A reconstruction may have been missed, and no other thickness was tried.", "The values leave out spin–orbit coupling."], "structure": {"cell": {"a": 7.881, "c": 3.629}, "sites": [["Zr", "3f", 0.4063, 0, 0], ["Zr", "3g", 0.753, 0, 0.5], ["Ru", "1a", 0, 0, 0], ["Te", "2d", "1/3", "2/3", 0.5]], "relaxed_in": "r²SCAN", "starting_structure": "a calculated one from the Materials Cloud three-dimensional crystals database, as copied in the data set Massive Atomic Diversity", "slab": {"atoms": 18, "thickness_A": 13.6, "surface_cell": {"a": 3.63, "b": 7.88, "gamma": 90.0}}}, "values": {"surface_energy_J_per_m2": 1.19, "work_function_eV": 3.73, "tensile_surface_stress_averaged_over_directions_N_per_m": -0.1, "outer_atoms_move_out_from_slab_middle_A": {"Zr": -0.39}}, "ground_state": {"method": "r²SCAN", "program": "dft", "energy_above_hull_meV_per_atom": 1, "magnetic_order": "none"}, "run_times": {"this_property": ["The learned potential PET-OMat, first guess at the structure, which DFT may not use (9 atoms): 12 s on 4 vCPUs (AMD EPYC).", "The learned potential PET-OMat, screening and relaxations of candidate slabs, 3 runs (at most 112 atoms): from 23 s (1 face) to 3.4 min (9 faces) on 16 vCPUs (AMD EPYC), summing to 4.6 min.", "r²SCAN relaxation in a fixed cell (18 atoms, 50 k-points, cell with vacuum, 10 steps): 2.8 min on 4 vCPUs (Intel Xeon 6975P-C).", "r²SCAN relaxation in a fixed cell, 2 runs (27 atoms, cell with vacuum): 33 s (25 k-points, 7 steps) and 87 s (30 k-points, 5 steps) on 16 vCPUs (Intel Xeon).", "r²SCAN single point, 3 runs (cell with vacuum): from 14 s (18 atoms, 105 k-points) to 24 s (27 atoms, 49 k-points) on 16 vCPUs, summing to 62 s.", "r²SCAN single point, 3 runs (9 atoms): from 40 s (882 k-points) to 2.2 min (1,050 k-points) on 4 vCPUs (Intel Xeon), summing to 5.0 min.", "Together these used 2.6 vCPU-hours.", "These runs were for 3 cuts of its faces together."]}}